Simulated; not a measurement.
{"formula": "RbScTe2", "space_group": "P6_3/mmc", "property": "relaxed structure and formation energy", "method": {"name": "r²SCAN+rVV10", "program": "dft"}, "notes": ["A learned potential took the relaxation's first steps, and DFT finished it. No distortion of lower symmetry was looked for, except any that an order of spins or orbitals brings, so the crystal may be unstable against one.", "The values with spin–orbit coupling rest on a further run, with no atom moved. All the others leave it out.", "The hull is built from a list of measured and predicted phases of these elements, in the same method. Most of those were relaxed by a learned potential and then loosely by DFT, which in a few left the potential's cell as it was.", "In our tests the cohesive energies of 22 transition metals missed by 0.4 eV per atom on average, and a compound carries its elements' errors in proportion.", "The formation energy is relative to bcc Rb, hcp Sc (ferromagnetic in r²SCAN+rVV10, unlike the real metal; the moments lower that metal by about 40 meV per Sc atom) and trigonal Te.", "Without spin–orbit coupling, a narrow gap in r²SCAN+rVV10 of a compound of Sb, Te, Hg or Tl can be too wide as well as too narrow.", "With spin–orbit coupling a gap in r²SCAN+rVV10 is usually too narrow, so it needn't be nearer the real one than the gap without."], "values": {"formation_energy_eV_per_atom": -1.473, "energy_above_hull_meV_per_atom": 0, "cohesive_energy_eV_per_atom": 3.99, "band_gap_eV": 1.14, "gap_is_direct": false, "least_direct_gap_eV": 1.68, "density_g_per_cm3": 4.77, "volume_Å3_per_atom": 33.57, "magnetic_order": "none", "formation_energy_with_spin_orbit_eV_per_atom": -1.465, "band_gap_with_spin_orbit_eV": 0.85, "least_direct_gap_with_spin_orbit_eV": 1.38, "dimensions_of_bonding": 3, "is_polar": false, "nearest_neighbours_Å": {"Sc–Te": 2.96, "Rb–Te": 3.59}, "neighbours": {"Rb": "6 Te at 3.59 Å [RbTe₆ trigonal prism]", "Sc": "6 Te at 2.96 Å [ScTe₆ octahedron, angles 87 to 93°]", "Te": "3 Sc at 2.96 Å and 3 Rb at 3.59 Å"}, "lowest_mixture_of_other_formulas": [{"formula": "RbSc3Te5", "space_group": "C2/m", "share_of_atoms": 0.562, "formation_energy_eV_per_atom": -1.473, "structure_is_by_analogy": true}, {"formula": "Rb3ScTe3", "space_group": "C2/m", "share_of_atoms": 0.438, "formation_energy_eV_per_atom": -1.344, "structure_is_from": "Alexandria"}], "energy_above_that_mixture_meV_per_atom": -56}, "structure": {"cell": {"a": 4.295, "c": 16.809}, "sites": [["Rb", "2c", "1/3", "2/3", 0.25], ["Sc", "2a", 0, 0, 0], ["Te", "4f", "1/3", "2/3", 0.5958]], "relaxed_in": "r²SCAN+rVV10", "before_relaxation": {"source": "a calculated one from the Alexandria database", "space_group": "P6_3/mmc", "cell": {"a": 4.338, "c": 16.983}, "sites": [["Rb", "2c", "1/3", "2/3", 0.25], ["Sc", "2a", 0, 0, 0], ["Te", "4f", "1/3", "2/3", 0.5947]]}}, "notes_on_the_results": {"notes": ["Through its 6 Te, Sc shares edges with 6 Sc. That count leaves out Rb.", "Another structure of this formula, one built by analogy with a form of RbScS₂, in space group R-3m, lies 2 meV per atom below the crystal, which counts as a tie, and has nearly the same volume.", "The relaxed crystal is itself among the listed phases, one built by analogy with a form of RbYTe₂.", "No moments survive from a start with parallel spins.", "The band gap is indirect, from Γ to M. The least direct gap lies at Γ."], "on_the_method": {"known_error": "On compounds with a large volume per atom in our tests, it missed measured formation enthalpies by 0.06 eV per atom and volumes by 1.7% on average. Its competing phases and elements may have used any of our builds. Put on one zero, their energies agreed within 0.13 meV per atom in nine of ten, but about one magnetic run in fifty ended in another state."}}, "run_times": {"relaxation_and_ground_state": ["The learned potential PET-MAD, first guess at the structure, which DFT may not use (8 atoms): 16 s on 4 vCPUs (Intel Xeon).", "r²SCAN+rVV10 single point, 3 runs (8 atoms): from 4 s (50 k-points) to 14 s (243 k-points) on 4 vCPUs (Intel Xeon), summing to 31 s.", "r²SCAN+rVV10 relaxation (8 atoms, 54 k-points, 5 steps): 9 s on 4 vCPUs (Intel Xeon).", "r²SCAN+rVV10 single point with band energies, 2 runs (8 atoms, 54 k-points): 7 s (bands at 8 k-points) and 11 s (bands at 47 k-points) on 4 vCPUs (Intel Xeon).", "r²SCAN+rVV10+SOC single point with band energies, 2 runs (8 atoms, 50 k-points): 7 s (bands at 10 k-points) and 10 s (with a search for the band edges over many further k-points) on 16 vCPUs (Intel Xeon).", "Together these used 9.5 vCPU-minutes."]}}